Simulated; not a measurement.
{"formula": "Hf2NiRu", "space_group": "P4/mmm", "property": "relaxed structure and formation energy", "method": {"name": "r²SCAN", "program": "dft", "known_error": "On magnetic metals in our tests, it missed measured formation enthalpies by 0.08 eV per atom and volumes by 2% on average. Its competing phases and elements may have used any of our builds. Put on one zero, their energies agreed within 0.13 meV per atom in nine of ten, but about one magnetic run in fifty ended in another state."}, "notes": ["A learned potential took the relaxation's first steps, and DFT finished it. No distortion of lower symmetry was looked for, except any that an order of spins or orbitals brings, so the crystal may be unstable against one.", "The values with spin–orbit coupling rest on a further run, with no atom moved and the spins started along c. All the others leave it out.", "The hull is built from a list of measured and predicted phases of these elements, in the same method. Most of those were relaxed by a learned potential and then loosely by DFT, which in a few left the potential's cell as it was.", "In our tests the cohesive energies of 22 transition metals missed by 0.4 eV per atom on average, and a compound carries its elements' errors in proportion.", "The states at the Fermi level are averaged over about 0.1 eV.", "The formation energy is relative to hcp Hf, ferromagnetic fcc Ni and hcp Ru.", "Our list of phases has no other structure of this formula, so none was compared."], "caution": "Some of these results are doubtful; see the notes after them.", "structure": {"cell": {"a": 3.208, "c": 6.376}, "sites": [["Hf", "2g", 0, 0, 0.2453], ["Ni", "1c", 0.5, 0.5, 0], ["Ru", "1d", 0.5, 0.5, 0.5]], "relaxed_in": "r²SCAN", "before_relaxation": {"source": "a calculated one from the Alexandria database", "space_group": "P4/mmm", "cell": {"a": 3.219, "c": 6.419}, "sites": [["Hf", "2g", 0, 0, 0.2448], ["Ni", "1c", 0.5, 0.5, 0], ["Ru", "1d", 0.5, 0.5, 0.5]]}}, "values": {"formation_energy_eV_per_atom": -0.599, "energy_above_hull_meV_per_atom": 84, "cohesive_energy_eV_per_atom": 6.52, "band_gap_eV": 0.0, "states_at_fermi_level_per_eV_per_atom": 0.56, "unenhanced_sommerfeld_coefficient_mJ_per_K2_per_mol_of_atoms": 1.32, "density_g_per_cm3": 13.08, "volume_Å3_per_atom": 16.4, "magnetic_order": "antiferromagnetic", "kind_of_order_is_decided_in_this_method": false, "net_moment_μB_per_formula_unit": 0.0, "formation_energy_with_spin_orbit_eV_per_atom": -0.606, "band_gap_with_spin_orbit_eV": 0.0, "states_at_fermi_level_with_spin_orbit_per_eV_per_atom": 0.62, "dimensions_of_bonding": 3, "is_polar": false, "nearest_neighbours_Å": {"Hf–Ni": 2.76, "Hf–Ru": 2.79}, "neighbours": {"Hf": "4 Ni at 2.76 Å, 4 Ru at 2.79 Å and 6 Hf (1 at 3.13, 4 at 3.21 and 1 at 3.25 Å)", "Ni": "8 Hf at 2.76 Å, 2 Ru at 3.19 Å and 4 Ni at 3.21 Å", "Ru": "8 Hf at 2.79 Å, 2 Ni at 3.19 Å and 4 Ru at 3.21 Å"}, "lowest_mixture_of_other_formulas": [{"formula": "HfNi", "space_group": "Cmcm", "share_of_atoms": 0.5, "formation_energy_eV_per_atom": -0.5, "structure_is_from": "the Materials Project"}, {"formula": "HfRu", "space_group": "Pm-3m", "share_of_atoms": 0.5, "formation_energy_eV_per_atom": -0.864, "structure_is_from": "the Materials Project"}], "energy_above_that_mixture_meV_per_atom": 84}, "notes_on_the_results": {"notes": ["The magnetic order is undecided, since the lowest states are too close to rank with confidence. Only some starts reach its moments, and DFT often gives such a metal moments that the real one lacks, so this one's may not be real."]}, "run_times": {"relaxation_and_ground_state": ["The learned potential PET-OMat, first guess at the structure, which DFT may not use (4 atoms): 10 s on 4 vCPUs (AMD EPYC).", "r²SCAN single point, 12 runs: from 6 s (4 atoms, 486 k-points, light settings) to 32 s (8 atoms, 256 k-points, spin-polarised, light settings) on 4 vCPUs (AMD EPYC), summing to 2.9 min.", "r²SCAN single point (8 atoms, 1,728 k-points, spin-polarised): 32 s on 16 vCPUs (AMD EPYC).", "r²SCAN relaxation, 2 runs (4 atoms, 512 k-points): 11 s (5 steps) and 14 s (6 steps) on 4 vCPUs (AMD EPYC).", "r²SCAN relaxation, 3 runs (5 steps): from 12 s (4 atoms, 3,456 k-points) to 20 s (8 atoms, 256 k-points, spin-polarised) on 16 vCPUs (AMD EPYC), summing to 45 s.", "r²SCAN single point with band energies (8 atoms, 1,728 k-points, bands at 153 k-points, spin-polarised): 44 s on 16 vCPUs (Intel Xeon).", "r²SCAN single point with density of states (8 atoms, 147 k-points, 1,176-point k-mesh for the density of states, spin-polarised): 13 s on 16 vCPUs (AMD EPYC).", "r²SCAN+SOC single point with density of states (8 atoms, 147 k-points, 1,176-point k-mesh for the density of states): 36 s on 16 vCPUs (AMD EPYC).", "Together these used 59 vCPU-minutes."]}}